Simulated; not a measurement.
{"formula": "FeAsSe", "space_group": "P2/m", "property": "relaxed structure and formation energy", "method": {"name": "r²SCAN", "program": "dft", "known_error": "On magnetic metals in our tests, it missed measured formation enthalpies by 0.08 eV per atom and volumes by 2% on average. Its competing phases and elements may have used any of our builds. Put on one zero, their energies agreed within 0.13 meV per atom in nine of ten, but about one magnetic run in fifty ended in another state."}, "notes": ["A learned potential took the relaxation's first steps, and DFT finished it. No distortion of lower symmetry was looked for, except any that an order of spins or orbitals brings, so the crystal may be unstable against one.", "The hull is built from a list of measured and predicted phases of these elements, in the same method. Most of those were relaxed by a learned potential and then loosely by DFT, which in a few left the potential's cell as it was.", "In our tests the cohesive energies of 22 transition metals missed by 0.4 eV per atom on average, and a compound carries its elements' errors in proportion.", "The states at the Fermi level are averaged over about 0.1 eV.", "A label such as Fe1 counts that element's sites, in the structure's order.", "r²SCAN can give a metal moments that are too large, or that the real one lacks, and can choose the wrong order."], "caution": "Some of these results are doubtful; see the notes after them.", "structure": {"cell": {"a": 4.998, "b": 3.307, "c": 5.877, "beta": 91.3}, "sites": [["Fe", "1a", 0, 0, 0], ["Fe", "1h", 0.5, 0.5, 0.5], ["As", "2m", 0.1908, 0, 0.6323], ["Se", "2n", 0.2974, 0.5, 0.1394]], "relaxed_in": "r²SCAN", "before_relaxation": {"source": "a calculated one from the Open Quantum Materials Database", "space_group": "P2/m", "cell": {"a": 5.05, "b": 3.253, "c": 5.876, "beta": 91.34}, "sites": [["Fe", "1a", 0, 0, 0], ["Fe", "1h", 0.5, 0.5, 0.5], ["As", "2m", 0.1896, 0, 0.6363], ["Se", "2n", 0.2964, 0.5, 0.1402]]}}, "values": {"formation_energy_eV_per_atom": -0.193, "energy_above_hull_meV_per_atom": 91, "cohesive_energy_eV_per_atom": 3.55, "band_gap_eV": 0.0, "states_at_fermi_level_per_eV_per_atom": 0.14, "unenhanced_sommerfeld_coefficient_mJ_per_K2_per_mol_of_atoms": 0.33, "density_g_per_cm3": 7.17, "volume_Å3_per_atom": 16.19, "magnetic_order": "ferrimagnetic", "kind_of_order_is_decided_in_this_method": false, "net_moment_μB_per_formula_unit": 0.01, "dimensions_of_bonding": 3, "is_polar": false, "nearest_neighbours_Å": {"Fe–Se": 2.33, "Fe–As": 2.38}, "neighbours": {"Fe1": "4 Se at 2.36 Å and 2 As at 2.38 Å [FeSe₄As₂ octahedron, angles 87 to 93°]", "Fe2": "2 Se at 2.33 Å and 4 As at 2.40 Å [FeSe₂As₄ octahedron, angles 87 to 93°]", "As": "3 Fe (1 at 2.38 and 2 at 2.40 Å) and 1 As at 2.43 Å", "Se": "3 Fe (1 at 2.33 and 2 at 2.36 Å) and 1 Se at 2.63 Å"}, "shortest_distances_of_other_pairs_Å": {"Fe–Fe": 3.31}, "lowest_mixture_of_other_formulas": [{"formula": "Fe4Se5", "space_group": "P4/n", "share_of_atoms": 0.6, "formation_energy_eV_per_atom": -0.429, "structure_is_from": "our own calculations"}, {"formula": "FeAs2", "space_group": "Pnnm", "share_of_atoms": 0.2, "formation_energy_eV_per_atom": -0.134, "structure_is_from": "the Materials Project"}, {"formula": "As", "share_of_atoms": 0.2}], "energy_above_that_mixture_meV_per_atom": 91}, "measured": ["Measured on FeAsSe (arsenopyrite type, P21/c): band gap 0.6 eV (ceramic, thermal gap, from resistivity at 600-900 K, resistivity vs temperature).", "Measured on FeAsSe (arsenopyrite type, P21/c): band gap 0.6 eV (ceramic, thermal gap, from data at 600-900 K, resistivity versus temperature).", "Measured on FeAsSe (arsenopyrite type, P21/c): density 7.24 g/cm³ (298 K, X-ray density)."], "notes_on_the_results": {"notes": ["Another order lies about as low in the rougher runs, and the net moment is small, so the kind of order isn't decided.", "Through its 2 As and 4 Se, Fe1 shares edges with 2 Fe, and corners with 8 Fe (Fe–Se/As–Fe 125°). Through its 4 As and 2 Se, Fe2 shares edges with 2 Fe, and corners with 8 Fe (Fe–Se/As–Fe 125°).", "The formation energy is relative to ferromagnetic bcc Fe, black As (not its usual form) and trigonal Se.", "Another structure of this formula, one from the Materials Project in space group P2_1/c, lies 10 meV per atom below the crystal. That structure has a formation energy of −0.203 eV per atom and 15.7 Å³ per atom, and is listed with 12 atoms in its primitive cell. On its own mesh of k-points, that structure's gap is 0.6 eV in r²SCAN (a full calculation, which looks between those k-points, may find it up to 1 eV narrower, or closed). The Materials Project or the COD lists a sample in that space group.", "It has no gap, as the valence and conduction bands overlap, by at least 0.32 eV."]}, "run_times": {"relaxation_and_ground_state": ["The learned potential PET-OMat, first guess at the structure, which DFT may not use (6 atoms): 7 s on 4 vCPUs (AMD EPYC).", "r²SCAN single point, 13 runs (6 atoms): from 6 s (90 k-points, spin-polarised) to 14 s (432 k-points, spin-polarised, light settings) on 4 vCPUs (AMD EPYC), summing to 2.3 min.", "r²SCAN single point, 20 runs (spin-polarised): from 6 s (12 atoms, 224 k-points, light settings) to 85 s (24 atoms, 224 k-points) on 16 vCPUs, summing to 7.5 min.", "r²SCAN relaxation, 7 runs (spin-polarised): from 16 s (6 atoms, 336 k-points, 8 steps) to 5.7 min (24 atoms, 100 k-points, 11 steps) on 16 vCPUs, summing to 10 min.", "r²SCAN single point with band energies, 5 runs (6 atoms, 840 k-points, spin-polarised): from 16 s (bands at 572 k-points) to 58 s (bands at 50 k-points) on 16 vCPUs (Intel Xeon), summing to 2.7 min.", "Together these used 5.6 vCPU-hours."]}}